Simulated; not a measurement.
{"material": "A free film of α (corundum, R-3c) Al2O3 with (11-20) faces, 6 layers of cations thick, at its crystal's own lattice, with 5 × (H2O taken up) on each face of the cell", "series": ["A free film of α (corundum, R-3c) Al2O3 with (11-20) faces, 6 layers of cations thick, at its crystal's own lattice, with both faces ended alike. What changes is the ending.", "A free film of α (corundum, R-3c) Al2O3 with (11-20) faces, 6 layers of cations thick, at its crystal's own lattice, with n × (H2O taken up) on each face of the cell. What changes is the number n."], "method": "Plane-wave PAW DFT in VASP 6.6.1, with static nuclei and a 600 eV cutoff, on a neutral periodic film of Al24O46H20 with 14 Å of vacuum and a dipole correction. It was cut from the crystal's r²SCAN+rVV10 structure (indexed on a cell of 4.750, 4.750 and 12.963 Å at 90.0°, 90.0° and 120.0°), with a face of 5.118 × 6.982 Å at 84.2°. Energies are on a 2×2 k-mesh that is shifted off Γ. Levels are on a 4×2 one with Γ, which can miss a band's edge, and so are HSE06's energies, as differences from r²SCAN+rVV10's. One-shot HSE06 is HSE06's energy and levels on r²SCAN+rVV10's orbitals, without self-consistency. There is no vibrational energy, substrate or electrode. The learned potential PET-MAD, with an electrostatic term of ours, relaxed 813 arrangements of a face on 1 cut of the crystal, with the inside held, and then 48 whole films. With its steps, r²SCAN+rVV10 relaxed 6 structures, and this is the lowest that keeps the phase. The others ended +0.01, +0.01, +0.08, +0.08 and +0.11 eV from it. No larger cell was searched, and no other phase unless the film fell into it. Every atom was free, with no symmetry. The other functionals' values are single points on that structure and on its crystal's. By our own marks, a film keeps its phase if at most a twentieth of its middle layers' bonds break, as few are new, and as vectors they lie within 0.35 Å of the crystal's on average. A bond that moves by over 1.2 Å counts as broken.", "known_errors": ["r²SCAN+rVV10's adsorption energies of water, with no vibrations, against 10 heats measured on oxides' powders: 39% off on average (our mark is 25%), and 10 are too large in size; the changes between them are 59% off (mark 50%), and 26 of 33 go the right way. This missed our marks.", "r²SCAN+rVV10's adsorption energies of water and ammonia, with no vibrations, against 6 from thermal desorption off single faces of TiO2 and MgO: 24% off on average (our mark is 25%), and 5 are too large in size; the changes between them are 40% off (mark 50%), and 6 of 6 go the right way. This met our marks.", "r²SCAN+rVV10's surface energies with water, against 7 measured on powders: 62% off on average (our mark is 25%), and 0 are too large in size; the changes between them are 92% off (mark 50%), and 13 of 17 go the right way. This missed our marks.", "The crystals' ionisation energies in HSE06, one-shot or self-consistent, against 9 from photoemission on oxides and GaN: 7% off on average (our mark is 10%), and 3 are too large in size; the changes between them are 71% off (mark 50%), and 24 of 27 go the right way. This missed our marks.", "A search with twice the effort, from another seed, found a lower form, by over 0.02 J/m², in 3 of 34 films with an ending or moved ions that keep their phase. The largest gain was 0.09 J/m², or 8% of their mean surface energy.", "The records give the forms so found, but a film with no such start may have missed as much.", "With hydrogen on the faces, the levels depend on which of several nearly tied arrangements is lowest. In 33 of our first 94 watered films with several forms, those within 0.1 eV of each other differed by over 0.5 eV in the vacuum's step, and by up to 1.9 eV, or 30% of an ionisation energy.", "In PBEsol, Quantum ESPRESSO's energies for each area differ from VASP's by 1.1% on average, in 82 of our bare films.", "On average over the 27 of our bare Al2O3 films that had both, one-shot HSE06 differs from self-consistent HSE06 by 0.2% in the energy for each area, +0.06 eV (+0.8%) in the ionisation energy and -0.01 eV (-0.2%) in the gap."], "doubts": ["Some of these results are doubtful; see the notes after them."], "thickness_at_the_crystal's_density_nm": 1.42, "r²SCAN+rVV10_phase": "Of the 72 bonds that its middle has as cut, it has broken 0, and it has made 0 new. As vectors they lie 0.01 Å from the crystal's. The coordination there is 5.8. So it keeps its phase.", "energies": {"about": "The film's energy over that of its crystal and the gases, for the area of its two faces, so it's their mean. The cell takes up 10 H2O, as free molecules at 0 K.", "surface_energy_J_per_m2": {"r²SCAN+rVV10": -0.836, "r²SCAN": -0.747, "PBEsol": -0.849, "LDA": -1.545, "one-shot HSE06": -0.459}, "the_compound's_usual_phase": "α (corundum, R-3c)", "the_film's_energy_over_that_phase's_crystal_and_the_gases_meV_per_cation": {"r²SCAN+rVV10": -154.7, "r²SCAN": -138.1, "PBEsol": -157.0, "LDA": -285.6, "one-shot HSE06": -84.9}, "coverage": "14.07 × (H2O taken up) per nm²", "energy_of_the_change_from_the_bare_film_eV": {"for": "each (H2O taken up)", "r²SCAN+rVV10": -1.495, "r²SCAN": -1.348, "PBEsol": -1.333, "LDA": -1.752, "one-shot HSE06": -1.147, "methods_agree_on_the_sign": "yes"}}, "r²SCAN+rVV10_stress": {"about": "The film's stress beyond its crystal's, as the mean of its two faces. It's positive where a face would shrink, and x is along the cell's first axis.", "surface_stress_N_per_m": {"xx": -4.41, "yy": -1.83, "xy": -0.22}}, "levels_eV": {"the_top's_vacuum_over_the_bottom's": {"r²SCAN+rVV10": 0.0, "r²SCAN": 0.0, "PBEsol": 0.0, "LDA": 0.0}, "about_the_edges": "Against the vacuum beside each face. The film's own edges are its last filled and first empty levels, wherever in the film they lie. The crystal's edges are those of the bulk, placed by the mean potential at the middle layers' cations, so they leave out surface states and confinement.", "the_film's_own_edges": {"r²SCAN+rVV10": {"top": {"ionisation_energy": 7.1, "electron_affinity": 1.05}, "bottom": {"ionisation_energy": 7.1, "electron_affinity": 1.05}, "gap": 6.05}, "one-shot HSE06": {"top": {"ionisation_energy": 7.98, "electron_affinity": 1.0}, "bottom": {"ionisation_energy": 7.98, "electron_affinity": 1.01}, "gap": 6.98}}, "the_crystal's_edges": {"r²SCAN+rVV10": {"top": {"ionisation_energy": 7.32, "electron_affinity": 0.13}, "bottom": {"ionisation_energy": 7.32, "electron_affinity": 0.13}, "gap": 7.19}, "one-shot HSE06": {"top": {"ionisation_energy": 8.13, "electron_affinity": -0.01}, "bottom": {"ionisation_energy": 8.13, "electron_affinity": -0.01}, "gap": 8.14}}, "change_in_the_crystal's_ionisation_energy_from_the_bare_film_as_the_faces'_mean": {"r²SCAN+rVV10": -1.51, "one-shot HSE06": -1.51, "methods_agree_on_the_sign": "yes"}}, "r²SCAN+rVV10_structure": {"about": "Coordinations are Hoppe's effective ones, with their weighted bond lengths. An anion's charge is Bader's, with its hydrogens'. A face's anions are those down to 1.2 Å under its outer layer of cations.", "space_group_within_0.05_A": "P-1", "its_cut_leaves_two_like_faces": true, "the_crystal": {"coordination": 5.8, "bond_A": 1.899, "bader_charge_e": 2.52, "anions": ["6 O on 4 cations at 1.91 Å, -1.68 e"]}, "layers_of_cations_from_the_top": {"coordination": [5.8, 5.8, 5.8, 5.8, 5.8, 5.8], "bond_A": [1.886, 1.898, 1.898, 1.898, 1.898, 1.886], "bader_charge_e": [2.52, 2.52, 2.52, 2.52, 2.52, 2.52]}, "spacings_between_them_A": [2.385, 2.37, 2.372, 2.37, 2.385], "their_changes_from_the_crystal's_percent": [0.4, -0.2, -0.1, -0.2, 0.4], "each_face's_anions_and_any_foreign_ones_inside": {"top": ["3 O on 4 cations at 1.90 Å, -1.68 e", "2 OH on 1 cation at 1.81 Å, -0.80 e", "2 OH on 2 cations at 1.85 Å, -0.85 e", "2 OH on 3 cations at 1.95 Å, -0.88 e", "2 OH2 on 0 cations, -0.00 e"], "bottom": ["3 O on 4 cations at 1.90 Å, -1.68 e", "2 OH on 1 cation at 1.81 Å, -0.80 e", "2 OH on 2 cations at 1.85 Å, -0.85 e", "2 OH on 3 cations at 1.95 Å, -0.88 e", "2 OH2 on 0 cations, +0.00 e"]}, "cell_A": [[5.118, 0.0, 0.0], [0.71, 6.946, 0.0], [0.0, 0.0, 33.4]], "fractional_positions": {"H": "0.4004 0.3129 0.7904; 0.5968 0.9193 0.7879; 0.5966 0.4182 0.7673; 0.3827 0.0340 0.7616; 0.0328 0.1875 0.7354; 0.6002 0.6534 0.7334; 0.9419 0.5114 0.7284; 0.3433 0.4107 0.7284; 0.6522 0.0821 0.7280; 0.0631 0.8705 0.7190; 0.4407 0.6287 0.2810; 0.8515 0.4172 0.2719; 0.5618 0.9877 0.2716; 0.1602 0.0886 0.2716; 0.9036 0.8458 0.2666; 0.4709 0.3118 0.2646; 0.1210 0.4658 0.2383; 0.9063 0.0812 0.2328; 0.9067 0.5802 0.2120; 0.1020 0.1867 0.2096", "O": "0.5446 0.0464 0.7778; 0.4129 0.4334 0.7765; 0.8301 0.4080 0.7277; 0.1598 0.0821 0.7264; 0.4980 0.7531 0.7186; 0.0025 0.7578 0.7041; 0.6498 0.0940 0.6985; 0.3457 0.4076 0.6983; 0.3500 0.9040 0.6550; 0.6583 0.5946 0.6549; 0.0006 0.2495 0.6504; 0.5014 0.2497 0.6350; 0.1560 0.5968 0.6285; 0.8479 0.9030 0.6281; 0.1549 0.0972 0.5848; 0.8494 0.4022 0.5848; 0.5019 0.7496 0.5787; 0.0021 0.7495 0.5629; 0.3493 0.4027 0.5574; 0.6546 0.0967 0.5574; 0.6553 0.5961 0.5137; 0.3486 0.9032 0.5137; 0.0020 0.2496 0.5079; 0.5019 0.2497 0.4920; 0.8486 0.9031 0.4863; 0.1553 0.5961 0.4863; 0.8493 0.4025 0.4426; 0.1546 0.0965 0.4425; 0.5018 0.7497 0.4371; 0.0020 0.7496 0.4212; 0.6544 0.0970 0.4152; 0.3490 0.4020 0.4151; 0.6560 0.5962 0.3718; 0.3479 0.9024 0.3715; 0.0025 0.2495 0.3649; 0.5032 0.2497 0.3496; 0.8455 0.9046 0.3451; 0.1538 0.5952 0.3450; 0.1580 0.0916 0.3017; 0.8540 0.4052 0.3015; 0.5013 0.7414 0.2959; 0.0058 0.7462 0.2813; 0.3440 0.4172 0.2735; 0.6733 0.0913 0.2723; 0.0898 0.0662 0.2235; 0.9592 0.4532 0.2221", "Al": "0.2902 0.1458 0.6784; 0.7095 0.3530 0.6783; 0.2971 0.6582 0.6775; 0.7040 0.8420 0.6772; 0.2068 0.3514 0.6069; 0.7965 0.1481 0.6068; 0.2050 0.8521 0.6062; 0.7991 0.6475 0.6061; 0.2980 0.1482 0.5356; 0.7060 0.3512 0.5355; 0.2989 0.6473 0.5354; 0.7050 0.8520 0.5354; 0.7989 0.6472 0.4645; 0.2049 0.8520 0.4645; 0.7980 0.1481 0.4644; 0.2060 0.3511 0.4644; 0.7047 0.8517 0.3939; 0.2988 0.6471 0.3938; 0.7074 0.3511 0.3932; 0.2971 0.1478 0.3931; 0.7998 0.6572 0.3227; 0.2067 0.8411 0.3224; 0.7944 0.1462 0.3217; 0.2136 0.3533 0.3216"}}, "notes_on_the_results": {"doubts": ["Some of its molecules are on no cation, and can turn at little cost, so its levels and the vacuum's step are those of just one of many nearly tied arrangements."]}, "run_times": ["a search of the faces with the learned potential PET-MAD, 5 runs (60 to 90 atoms): 154 to 900 s each on 16 vCPUs (AMD EPYC, Intel Xeon).", "relaxations with the learned potential PET-MAD, 2 runs (60 to 90 atoms): 22 to 54 s each on 8 vCPUs (AMD EPYC, Intel Xeon).", "a film's PBEsol single point in Quantum ESPRESSO (60 atoms): 687 s on 16 vCPUs (AMD EPYC).", "a crystal's PBEsol single point in Quantum ESPRESSO (10 atoms): 27 s on 8 vCPUs (Intel Xeon)."]}